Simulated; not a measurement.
{"formula": "C12H8FeN10", "space_group": "C2/m", "property": "Mössbauer parameters", "of": {"nucleus": "57Fe"}, "method": {"name": "r²SCAN+rVV10", "program": "dft", "known_error": "In our tests its isomer shifts missed 37 measured ones by 0.07 mm/s on average, and its splittings were typically a quarter off, but far more in FeSi, FeP and FeSe and where d orbitals are nearly degenerate."}, "notes": ["The parameters are for atoms at rest. Velocities are for the γ ray of 14.41 keV. The splitting has the sign of eQVzz, for the excited level's tabulated quadrupole moment Q of +160 mb (Stone, IAEA, INDC(NDS)-0833, 2021).", "The isomer shift is against α-iron, at room temperature, from the density at the nucleus by a straight line that is fitted to the measured shifts of 37 sites.", "The remaining notes are on the crystal's structure and ground state.", "The gap in r²SCAN+rVV10 is typically 20 to 30% too narrow, by our tests."], "caution": "The crystal's structure or ground state is in some doubt; see the notes after the results.", "structure": {"cell": {"a": 16.373, "b": 7.068, "c": 6.186, "beta": 106.56}, "sites": [["Fe", "2a", 0, 0, 0], ["C", "4i", 0.1249, 0, 0.7529], ["C", "4i", 0.2048, 0, 0.7173], ["C", "4i", 0.2586, 0, 0.1149], ["C", "4i", 0.2746, 0, 0.9059], ["C", "8j", 0.0541, 0.3427, 0.3058], ["N", "4i", 0.114, 0, 0.9596], ["N", "4i", 0.1809, 0, 0.1418], ["N", "4i", 0.4187, 0, 0.5894], ["N", "8j", 0.0336, 0.1967, 0.2207], ["H", "4i", 0.0673, 0, 0.6141], ["H", "4i", 0.2092, 0, 0.5454], ["H", "4i", 0.3101, 0, 0.2708], ["H", "4i", 0.3393, 0, 0.895]], "relaxed_in": "r²SCAN+rVV10", "starting_structure": "a measured one from the Crystallography Open Database"}, "values": {"sites": {"Fe": {"isomer_shift_mm_per_s": 0.32, "quadrupole_splitting_mm_per_s": -0.35, "Vzz_1e21_V_per_m2": -2.03, "asymmetry": 0.56, "Vzz_axis": "towards a neighbouring N"}}}, "ground_state": {"method": "r²SCAN+rVV10", "program": "dft", "energy_above_hull_meV_per_atom": 322, "magnetic_order": "none"}, "notes_on_the_results": {"notes": ["By Löwdin's projections, Fe's d orbitals hold 6.58 electrons, and dxy + dx²−y² − (dxz + dyz)/2 − dz² is −0.05, with z along the axis of Vzz. These counts move charge from anions to cations, so they compare only between sites with like neighbours, and to about 0.03 electron. A positive imbalance makes Vzz more positive, but uneven p orbitals, which aren't counted, often outweigh it.", "The remaining notes are on the crystal's structure and ground state.", "Its volume ends 12% smaller than in the measured structure from which it began. The calculation leaves out thermal and zero-point expansion.", "An atom of Fe has a shortest bond of 1.92 Å, against 2.15 in the starting structure. So it may have ended in a lower spin state than the real crystal's, and then the structure, moments and gap aren't the real one's."]}, "run_times": {"this_property": ["r²SCAN+rVV10 single point with electric field gradients (31 atoms, 120 k-points): 13 s on 16 vCPUs (AMD EPYC).", "r²SCAN+rVV10 single point (31 atoms, 120 k-points): 17 s on 16 vCPUs (AMD EPYC).", "Together these used 8.0 vCPU-minutes."]}}